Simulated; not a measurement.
{"formula": "CdSO3", "space_group": "R-3", "property": "refractive index and optical absorption", "method": {"name": "r²SCAN by independent particles, moved to HSE06's gap, without excitons, local fields, phonons or spin–orbit coupling", "program": "dft", "known_error": "In our tests on 54 crystals with direct gaps over 1.2 eV, it missed the refractive index measured below the gap by 3% on average, while Abbe numbers were about a quarter too high, and absorption near the edge was often only half the measured."}, "notes": ["The remaining notes are on the crystal's structure and ground state.", "The gap in r²SCAN is typically 20 to 30% too narrow, by our tests."], "values": {"refractive_index_at_long_wavelengths": 1.79, "electronic_permittivity": 3.21, "refractive_index_at_589_nm": 1.82, "birefringence_at_long_wavelengths": 0.002, "birefringence_at_589_nm": 0.002, "abbe_number": 39, "onset_of_direct_absorption_at_1_per_μm_eV": 4.93, "onset_above_band_gap_eV": 0.23, "onset_of_direct_absorption_at_10_per_μm_eV": 5.67, "direct_absorption_at_589_nm_per_μm": 0, "efficiency_of_an_ideal_solar_cell_0.5_μm_thick_by_direct_absorption_percent": 0.0}, "structure": {"cell": {"a": 13.352, "c": 8.318}, "sites": [["Cd", "18f", 0.046, 0.2672, 0.0945], ["S", "18f", 0.0158, 0.1735, 0.6947], ["O", "18f", 0.0126, 0.7331, 0.3588], ["O", "18f", 0.0283, 0.8542, 0.1298], ["O", "18f", 0.0927, 0.5743, 0.3824]], "relaxed_in": "r²SCAN", "starting_structure": "a calculated one from the Materials Project"}, "ground_state": {"method": "r²SCAN", "program": "dft", "energy_above_hull_meV_per_atom": 110, "magnetic_order": "none"}, "notes_on_the_results": {"notes": ["Every transition is moved up by 1.03 eV, which makes the least direct gap 4.87 eV, as in HSE06. The band gap in HSE06 is 4.70 eV, and without phonons nothing is absorbed between the two.", "The transition across r²SCAN's least direct gap, at Γ, is weak: its Kane energy 2|p|²/m is 0.49 eV, as a mean over polarisations (0.73 across c and 0.00 along c). That is summed over the 2 transitions within about 0.03 eV of the lowest. The first transition at that point whose mean Kane energy is 1 eV or more lies 1.20 eV higher.", "The polarisations' onsets lie close together: their spread, from where one reaches 1 per μm to where all do, is 0.03 eV.", "Up to 12 eV, the mean ε₂, smoothed by 0.1 eV, has peaks of 2.6 at 6.6 eV, 3.1 at 7.2 eV and 2.8 at 8.5 eV.", "The onsets share the error of HSE06's gap. In our tests on crystals other than halides to which it gave 4 to 6 eV, HSE06 missed 14 measured band gaps by 0.4 eV on average, nearly always too narrow, and 28 edges of absorption by as much, either way."]}, "run_times": {"this_property": ["HSE06 single point with band energies (30 atoms, 3×3×3 k-mesh, bands at 3 k-points): 45 s on 16 vCPUs (AMD EPYC).", "r²SCAN single point with independent-particle optics (30 atoms, 54 k-points, 223 bands, k·p interpolation between the k-points): 77 s on 4 vCPUs (AMD EPYC).", "r²SCAN single point with independent-particle optics (30 atoms, 54 k-points, 1 k-point for the optics, 53 empty bands): 13 s on 16 vCPUs (AMD EPYC).", "Together these used 21 vCPU-minutes."]}}